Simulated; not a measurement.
{"formula": "LaRuSiN", "space_group": "P4/nmm", "property": "plasma frequency and Fermi velocity", "method": {"name": "r²SCAN", "program": "The DFT code and BoltzTraP2 26.3.1", "known_error": "In our tests on 28 metals, its plasma frequencies missed the measured ones by 13% in the median and were mostly too high, most of all in the magnets Fe and FeSn, at 1.7 and 2.6 times the measured."}, "notes": ["BoltzTraP2 interpolated the bands from 160 irreducible k-points. The sums over the Fermi surface are at 300 K, without spin–orbit coupling. The plasma frequency is Drude's, unscreened. All electrons are taken to have one mean free path λ, which isn't calculated. Correlations that make electrons heavier are left out."], "values": {"plasma_frequency_eV": 2.44, "rms_fermi_velocity_1e5_m_per_s": 4.16, "resistivity_times_mean_free_path_1e-16_ohm_m2": 36.2, "lowest_plasma_frequency_eV": 2.38, "highest_plasma_frequency_eV": 2.47, "resistivity_times_mean_free_path_along_best_axis_1e-16_ohm_m2": 33.1, "resistivity_times_mean_free_path_along_worst_axis_1e-16_ohm_m2": 44.4}, "structure": {"origin_choice": 2, "cell": {"a": 4.042, "c": 8.143}, "sites": [["La", "2c", 0.25, 0.25, 0.3389], ["Ru", "2a", 0.75, 0.25, 0], ["Si", "2c", 0.25, 0.25, 0.8525], ["N", "2c", 0.25, 0.25, 0.6346]], "relaxed_in": "r²SCAN", "starting_structure": "a calculated one from the Alexandria database"}, "ground_state": {"method": "r²SCAN", "program": "dft", "energy_above_hull_meV_per_atom": 0, "magnetic_order": "none"}, "notes_on_the_results": {"notes": ["The plasma frequency is 2.47 eV in the ab plane and 2.38 along c, with a root mean square of 2.44. On their own k-mesh, these sums have 0.22 states per eV and atom at the Fermi level.", "The resistivity times λ is 33.1 × 10⁻¹⁶ Ω m² in the ab plane and 44.4 along c, with a harmonic mean of 36.2."]}, "run_times": {"this_property": ["r²SCAN single point with band energies, 2 runs (8 atoms, 384 k-points): 19 s (bands at 65 k-points) and 21 s (bands at 160 k-points) on 4 vCPUs (AMD EPYC).", "r²SCAN single point with band energies (8 atoms, 384 k-points, bands at 320 k-points): 12 s on 16 vCPUs (AMD EPYC).", "BoltzTraP2, band interpolation and Boltzmann transport, 2 runs (8 atoms, 5 bands): 3 s (65 irreducible k-points) and 3 s (160 irreducible k-points) on 4 vCPUs (AMD EPYC).", "Together these used 6.3 vCPU-minutes."]}}